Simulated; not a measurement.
{"formula": "CaGaAs", "space_group": "Pnma", "property": "orbital make-up of the electronic states", "method": {"name": "r²SCAN, with Löwdin's projections of the states", "program": "our DFT code", "known_error": "In our tests on 61 crystals, our DFT code and VASP agreed within 0.05 eV on a centre and 1 point on a share nine times in ten, but another choice of orbitals often changes a share by 10 to 60% of itself, and typically moves a centre by 0.1 eV, or by 0.3 for an early metal's d and 0.7 for a metal's p."}, "notes": ["Our DFT code projects the states on free atoms' orbitals, made orthogonal by Löwdin's method, and our own script averages over energy, so counts and shares are approximate.", "A shell's centre is the mean energy of the middle 80% of its filled states, over all its element's atoms, and its marks are the means around their 10% and 90% points. Its count includes its share of the bonds, so a formally empty shell has one too.", "Energies are from the Fermi level, and states are counted down to −17 eV. A shell may have gaps between its marks, so its centre is a mean and needn't be a level. Weight in a distant band can pull a mark far out, and the centre too.", "Densities of states are of both spins, and are converged to about 5%, except beside narrow peaks and in dips. Those at the Fermi level are averaged over about 0.1 eV, so beside a steep edge they take in its tail.", "The rest of the states lies in shells that aren't named, such as most elements' outer s, or in no orbital, as between the atoms. Most metals' empty p shells aren't projected on, so their neighbours' counts and shares take in part of that weight.", "The empty d shell of Ca is projected on for the shares, and not for the counts.", "The d shell of Ca is wide enough to take in part of the neighbours' states, so its weight at the Fermi level can be too high."], "structure": {"cell": {"a": 7.298, "b": 4.459, "c": 8.617}, "sites": [["Ca", "4c", 0.1243, 0.25, 0.1687], ["Ga", "4c", 0.4907, 0.25, 0.9308], ["As", "4c", 0.1584, 0.25, 0.8253]], "relaxed_in": "r²SCAN", "starting_structure": "a calculated one from the Alexandria database"}, "values": {"filled_shells": {"Ga 4s": {"electrons_per_atom": 1.1, "centre_eV": -7.45, "lower_mark_eV": -11.7, "upper_mark_eV": -2.9}, "Ga 4p": {"electrons_per_atom": 2.2, "centre_eV": null, "lower_mark_eV": null, "upper_mark_eV": -1.7}, "As 4s": {"electrons_per_atom": 1.6, "centre_eV": -11.36, "lower_mark_eV": -12.2, "upper_mark_eV": -7.1}, "As 4p": {"electrons_per_atom": 4.3, "centre_eV": -3.06, "lower_mark_eV": -5.7, "upper_mark_eV": -1.7}}, "states_at_the_fermi_level_per_eV_per_atom": 0.075, "mean_states_per_eV_per_atom_in_ranges_from_the_fermi_level": {"−1.5 to 0 eV": 0.12, "−0.3 to 0 eV": 0.076, "0 to 0.3 eV": 0.14, "0 to 1.5 eV": 0.42}, "shares_at_the_fermi_level_percent": {"Ga 4p": 38, "Ca 3d": 20, "As 4p": 19, "Ga 4s": 11, "As 4s": 6, "the rest": 7}, "states_at_the_fermi_level_per_eV_per_atom_of_its_element": {"Ca 3d": 0.046, "Ga 4s": 0.024, "Ga 4p": 0.086, "As 4s": 0.013, "As 4p": 0.042}}, "ground_state": {"method": "r²SCAN", "program": "our DFT code", "energy_above_hull_meV_per_atom": 22, "magnetic_order": "none"}, "notes_on_the_results": {"notes": ["Part of Ga 4p lies far down, among the s bands, which pull its lower mark down to −10.6 eV, and can pull its centre too, which comes out at −4.55 eV, so neither is given as a value.", "Within 1.5 eV of the Fermi level the density of states, per eV and atom and averaged over about 0.1 eV, is highest (0.67) at +0.65 eV. Within 1.5 eV of the Fermi level it is lowest (0.054) at −0.05 eV.", "The remaining notes are on the crystal's structure and ground state.", "The crystal lies 22 meV per atom above another structure of this formula, one built by analogy with a form of CaGaSb, in space group Cmcm."]}, "run_times": {"this_property": ["Our DFT code, r²SCAN single point with density of states, 2 runs (12 atoms, 160 k-points, 1,080-point k-mesh for the density of states): 32 s each on 16 vCPUs (AMD EPYC).", "Of these, the runs added for the analysis of the shells (methods run: r²SCAN) used 8.5 vCPU-minutes.", "Of these, the runs added for the analysis of the Fermi level (methods run: r²SCAN) used 8.5 vCPU-minutes.", "A calculation may also rest on runs that weren't added for it."]}}